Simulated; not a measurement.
{"formula": "ScZr5N6", "space_group": "C2/m", "property": "electric field gradients and quadrupole couplings", "method": {"name": "r²SCAN", "program": "dft", "known_error": "In our tests on 74 crystals, 83 quadrupole couplings of various elements lay typically 10% from the measured ones, and within 25% four times in five, though small ones can be far off."}, "notes": ["The gradients are for atoms at rest. Vzz is the tensor's principal value of largest size. A coupling is the size of eQVzz/h, for the isotope's tabulated quadrupole moment Q (Stone, IAEA, INDC(NDS)-0833, 2021). A site's number counts its element's sites in the structure's order."], "caution": "Some of these results are doubtful; see the notes after them.", "structure": {"cell": {"a": 5.598, "b": 9.694, "c": 5.598, "beta": 109.49}, "sites": [["Sc", "2a", 0, 0, 0], ["Zr", "2d", 0, 0.5, 0.5], ["Zr", "4g", 0, 0.3335, 0], ["Zr", "4h", 0, 0.1645, 0.5], ["N", "4i", 0.2472, 0, 0.754], ["N", "8j", 0.2478, 0.1652, 0.2492]], "relaxed_in": "r²SCAN", "starting_structure": "a calculated one from the Alexandria database"}, "values": {"sites": {"Sc": {"Vzz_1e21_V_per_m2": -0.3, "asymmetry": 0.29, "Vzz_axis": "towards a neighbouring N", "isotope": "45Sc", "quadrupole_coupling_size_MHz": 1.61, "highest_NQR_line_MHz": 0.341}, "Zr1": {"Vzz_1e21_V_per_m2": 1.23, "asymmetry": 0.83, "isotope": "91Zr", "quadrupole_coupling_size_MHz": 5.22, "highest_NQR_line_MHz": 1.42}, "Zr2": {"Vzz_1e21_V_per_m2": 0.6, "asymmetry": 0.46, "isotope": "91Zr", "quadrupole_coupling_size_MHz": 2.55, "highest_NQR_line_MHz": 0.737}, "Zr3": {"Vzz_1e21_V_per_m2": -0.66, "asymmetry": 0.3, "isotope": "91Zr", "quadrupole_coupling_size_MHz": 2.82, "highest_NQR_line_MHz": 0.831}, "N1": {"Vzz_1e21_V_per_m2": -0.24, "asymmetry": 0.67, "isotope": "14N", "quadrupole_coupling_size_MHz": 0.116, "highest_NQR_line_MHz": 0.107}, "N2": {"Vzz_1e21_V_per_m2": -0.15, "asymmetry": 0.89, "isotope": "14N", "quadrupole_coupling_size_MHz": 0.075, "highest_NQR_line_MHz": 0.073}}}, "ground_state": {"method": "r²SCAN", "program": "dft", "energy_above_hull_meV_per_atom": 7, "magnetic_order": "none"}, "notes_on_the_results": {"notes": ["At Zr1, Zr2, Zr3, N1 and N2, a coarser mesh of k-points may change the gradient by up to a quarter, or by 0.04 × 10²¹ V/m² where it is small.", "Where the asymmetry is near 1, Vzz's sign and axis say little."]}, "run_times": {"this_property": ["r²SCAN single point with electric field gradients, 2 runs (12 atoms): 9 s (600 k-points) and 17 s (1,584 k-points) on 16 vCPUs (AMD EPYC)."]}}